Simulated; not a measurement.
{"formula": "CrNiRuRh", "space_group": "Pmmm", "property": "Bader charges", "method": {"name": "r²SCAN, with Bader's analysis of the density", "program": "our DFT code", "known_error": "In our tests on over 100 crystals, our DFT code's and VASP's mean charges of an element differed by 0.01 e in the median, and by about 0.3 e at most, in perchlorates, where our DFT code's match a calculation with all the electrons."}, "notes": ["A Bader charge is not an oxidation state: in a salt it's usually smaller, and in an alloy it also counts how the atoms share the space.", "Our own script averages the atoms' charges, and gives any maximum of the density on a bond between two like atoms of a non-metal or metalloid to those atoms.", "Electrons between the atoms, as in an electride, count as an atom's unless the density has a maximum there.", "The remaining notes are on the crystal's structure and ground state.", "r²SCAN puts the magnetic metals Cr, Fe and Co too low in energy beside many of their compounds, so one that has been made can seem unstable, most of all where that element is among its competing phases.", "r²SCAN can give a metal moments that are too large, or that the real one lacks, and can choose the wrong order."], "caution": "The crystal's structure or ground state is in some doubt; see the notes after the results.", "structure": {"cell": {"a": 3.653, "b": 3.735, "c": 3.78}, "sites": [["Cr", "1a", 0, 0, 0], ["Ni", "1g", 0, 0.5, 0.5], ["Ru", "1f", 0.5, 0.5, 0], ["Rh", "1d", 0.5, 0, 0.5]], "relaxed_in": "r²SCAN", "starting_structure": "a calculated one from the Alexandria database"}, "values": {"mean_charges_e": {"Cr": 0.91, "Ni": -0.1, "Ru": -0.24, "Rh": -0.57}, "mean_basin_volumes_Å3": {"Cr": 9.8, "Ni": 11.3, "Ru": 15.1, "Rh": 15.4}}, "ground_state": {"method": "r²SCAN", "program": "our DFT code", "energy_above_hull_meV_per_atom": 83, "magnetic_order": "ferrimagnetic"}, "notes_on_the_results": {"notes": ["The remaining notes are on the crystal's structure and ground state.", "The ground state leaves out spin–orbit coupling, which is strong on Ru, and can change or remove the moments, and with them the order and any gap."]}, "run_times": {"this_property": ["Our DFT code, r²SCAN single point with Bader charges (4 atoms, 4,056 k-points, spin-polarised): 93 s on 16 vCPUs (Intel Xeon)."]}}